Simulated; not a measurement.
{"formula": "CoCu14Al", "space_group": "Amm2", "property": "magnetic ground state among collinear orders", "method": {"name": "r²SCAN", "program": "dft", "known_error": "On metals of V to Ni other than oxides and halides in our tests, it told rightly whether a magnet has a net moment or is an antiferromagnet in 82 of 96, made strong magnets' net moments 14% too large on average, and gave moments to 13 of 22 that have no magnetic order. Its competing phases and elements may have used any of our builds. Put on one zero, their energies agreed within 0.13 meV per atom in nine of ten, but about one magnetic run in fifty ended in another state."}, "notes": ["The moments are spins alone, and a site's is that within a sphere whose radius is about 0.4 of its atom's shortest bond.", "r²SCAN puts the magnetic metals Cr, Fe and Co too low in energy beside many of their compounds, so one that has been made can seem unstable, most of all where that element is among its competing phases.", "Plain r²SCAN's moments in the antiferromagnetic metals that we tested were about right where the measured ones are large, but 1 to 2 μB too high where those are about 2 μB or less. Plain r²SCAN also gives moments, small or large, to many metals that have no magnetic order."], "caution": "Some of these results are doubtful; see the notes after them.", "values": {"magnetic_order": "antiferromagnetic", "kind_of_order_is_decided_in_this_method": false, "net_moment_μB_per_formula_unit": 0.0, "site_moments_μB": {"Co": [1.59, -1.59]}, "list_of_orders": [{"order": "the ground state's order (spins opposed in all of the Co–Co pairs at 5.03 Å, half at 5.08 Å and none at 8.33 Å)", "energy_meV_per_magnetic_atom": -15.1}, {"order": "spins opposed in none of the Co–Co pairs at 5.03 Å, none at 5.08 Å and all at 8.33 Å", "energy_meV_per_magnetic_atom": -14.3}, {"order": "spins opposed in none of the Co–Co pairs at 5.03 Å, all at 5.08 Å and all at 8.33 Å", "energy_meV_per_magnetic_atom": -2.3}, {"order": "spins opposed in none of the Co–Co pairs at 5.03 Å, all at 5.08 Å and none at 8.33 Å", "energy_meV_per_magnetic_atom": -1.7}, {"order": "parallel spins", "energy_meV_per_magnetic_atom": 0}]}, "structure": {"cell": {"a": 8.331, "b": 5.044, "c": 8.803}, "sites": [["Co", "2a", 0, 0, 0], ["Cu", "2b", 0.5, 0, 0.1661], ["Cu", "2b", 0.5, 0, 0.6652], ["Cu", "4c", 0.2512, 0, 0.8317], ["Cu", "4c", 0.2502, 0, 0.3311], ["Cu", "4d", 0, 0.2501, 0.2485], ["Cu", "4e", 0.5, 0.2491, 0.4158], ["Cu", "8f", 0.2514, 0.2485, 0.0815], ["Al", "2a", 0, 0, 0.499]], "relaxed_in": "r²SCAN", "starting_structure": "a guess, made by putting other elements into a known structure and scaling its cell"}, "ground_state": {"method": "r²SCAN", "program": "dft", "energy_above_hull_meV_per_atom": 53}, "notes_on_the_results": {"notes": ["By their coarse meshes of k-points, the list's energies can be several meV off.", "The magnetic order is undecided, since the lowest states are too close to rank with confidence. One of them has a net moment of 1.4 μB per formula unit, and the values are for another. Spins are opposed in all of the Co–Co pairs at 5.04 Å and in half at 5.07 Å. The spins form alternating (011) layers, 4.4 Å apart.", "This is the lowest state found from seven collinear starts. The list's distances and energies, per Co, are from rougher runs with fewer k-points, on the structure relaxed from parallel spins. With the two compared states relaxed and with the full k-points, this state lies 2.1 meV per Co below parallel spins. The list leaves out further states, from +5.8 up."]}}